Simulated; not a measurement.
{"formula": "CaZrO3", "space_group": "P4mm", "property": "effective masses", "method": {"name": "r²SCAN without spin–orbit coupling or phonons, as the bare bands' conductivity masses, averaged over each edge's carriers at 300 K", "program": "The DFT code and BoltzTraP2 26.3.1", "known_error": "In our tests against HSE06 with spin–orbit coupling, r²SCAN's mean masses were 8% off for the electrons of 12 semiconductors and 13% off for the holes of nine, which were mostly too light."}, "notes": ["A carrier's mass is the harmonic mean over directions.", "The distance to the next band is the least at one k-point, among the states within 0.1 eV of the edge.", "The remaining notes are on the crystal's structure and ground state.", "The gap in r²SCAN is typically 20 to 30% too narrow, by our tests."], "caution": "The crystal's structure or ground state is in some doubt; see the notes after the results.", "structure": {"cell": {"a": 4.046, "c": 4.335}, "sites": [["Ca", "1a", 0, 0, 0], ["Zr", "1b", 0.5, 0.5, 0.6035], ["O", "1b", 0.5, 0.5, 0.1507], ["O", "2c", 0.5, 0, 0.6978]], "relaxed_in": "r²SCAN", "starting_structure": "a guess, made by putting other elements into a known structure and scaling its cell"}, "values": {"electron_mass_mₑ": 0.71, "electron_masses_by_direction_mₑ": {"in the ab plane": 0.5, "along c": 4.0}, "electron_density_of_states_mass_mₑ": 0.98, "effective_density_of_conduction_states_at_300_K_per_cm3": 2.4e+19, "conduction_bottom_at": "Γ", "distance_to_the_next_conduction_band_eV": 0.23, "hole_mass_mₑ": 1.7, "hole_masses_by_direction_mₑ": {"in the ab plane": 2.6, "along c": 1.0}, "hole_density_of_states_mass_mₑ": 4.9, "effective_density_of_valence_states_at_300_K_per_cm3": 2.7e+20, "valence_top_at": "R", "distance_to_the_next_valence_band_eV": 0.0}, "ground_state": {"method": "r²SCAN", "program": "dft", "energy_above_hull_meV_per_atom": 133, "magnetic_order": "none"}, "notes_on_the_results": {"notes": ["The remaining notes are on the crystal's structure and ground state.", "The crystal's relaxation moved far from the starting structure.", "The crystal lies 133 meV per atom above another structure of this formula, a measured one (COD 1532747) in space group Pnma."]}, "run_times": {"this_property": ["r²SCAN single point with band energies, 6 runs (5 atoms, 128 k-points): from 7 s (bands at 11 k-points) to 23 s (bands at 320 k-points) on 4 vCPUs (Intel Xeon), summing to 90 s.", "BoltzTraP2, band interpolation and Boltzmann transport (5 atoms, 5 bands, 591 irreducible k-points): 52 s on 4 vCPUs (AMD EPYC).", "Together these used 9.5 vCPU-minutes."]}}